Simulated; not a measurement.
{"formula": "ScVCu4Zn2", "space_group": "P4/mmm", "property": "magnetic ground state among collinear orders", "method": {"name": "r²SCAN", "program": "dft", "known_error": "On metals of V to Ni other than oxides and halides in our tests, it told rightly whether a magnet has a net moment or is an antiferromagnet in 82 of 96, made strong magnets' net moments 14% too large on average, and gave moments to 13 of 22 that have no magnetic order. Its competing phases and elements may have used any of our builds. Put on one zero, their energies agreed within 0.13 meV per atom in nine of ten, but about one magnetic run in fifty ended in another state."}, "notes": ["The moments are spins alone, and a site's is that within a sphere whose radius is about 0.4 of its atom's shortest bond.", "Plain r²SCAN's moments in the antiferromagnetic metals that we tested were about right where the measured ones are large, but 1 to 2 μB too high where those are about 2 μB or less. Plain r²SCAN also gives moments, small or large, to many metals that have no magnetic order."], "caution": "Some of these results are doubtful; see the notes after them.", "structure": {"cell": {"a": 4.253, "c": 5.958}, "sites": [["Sc", "1a", 0, 0, 0], ["V", "1d", 0.5, 0.5, 0.5], ["Cu", "4i", 0, 0.5, 0.2689], ["Zn", "1b", 0, 0, 0.5], ["Zn", "1c", 0.5, 0.5, 0]], "relaxed_in": "r²SCAN", "starting_structure": "a calculated one from the Open Quantum Materials Database"}, "values": {"magnetic_order": "antiferromagnetic", "kind_of_order_is_decided_in_this_method": true, "net_moment_μB_per_formula_unit": 0.0, "site_moments_μB": {"V": [1.51, -1.51]}, "list_of_orders": [{"order": "the ground state's order (spins opposed in all of the V–V pairs at 4.21 Å, none at 5.96 Å and all at 6.01 Å)", "energy_meV_per_magnetic_atom": -96}, {"order": "spins opposed in half of the V–V pairs at 4.21 Å, all at 5.96 Å and all at 6.01 Å", "energy_meV_per_magnetic_atom": -41}, {"order": "spins opposed in half of the V–V pairs at 4.21 Å, all at 5.96 Å and none at 6.01 Å", "energy_meV_per_magnetic_atom": -23}, {"order": "spins opposed in all of the V–V pairs at 4.21 Å, none at 5.96 Å and none at 6.01 Å (1.0 μB on V)", "energy_meV_per_magnetic_atom": -11.5}, {"order": "no moments", "energy_meV_per_magnetic_atom": 0}]}, "ground_state": {"method": "r²SCAN", "program": "dft", "energy_above_hull_meV_per_atom": 71}, "notes_on_the_results": {"notes": ["By their coarse meshes of k-points, the list's energies can be several meV off.", "Spins are opposed in all of the V–V pairs at 4.25 Å and in all at 5.96 Å. The spins form alternating (111) layers, 2.7 Å apart. Only some starts reach its moments, and DFT often gives such a metal moments that the real one lacks, so this one's may not be real.", "This is the lowest state found from nine collinear starts. The list's distances and energies, per V, are from rougher runs with fewer k-points, on the structure relaxed from parallel spins. With the two compared states relaxed and with the full k-points, this state lies 113 meV per V below the state without moments. The list leaves out further states, from −2.2 up."]}}